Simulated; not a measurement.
{"subject": "Segregation of Al in place of Si to the coincidence interface of Si-terminated NiSi2(111) with N-terminated TiN(111)", "series": ["Guests in place of Si at the coincidence interface of Si-terminated NiSi2(111) with N-terminated TiN(111), in which the guest changes", "Al in place of Si at the interfaces of NiSi2 (fluorite), in which the other material or the faces that meet changes"], "method": "Plane-wave PAW r²SCAN, at a cutoff of 510 eV, with no spin–orbit coupling, zero-point energy or entropy. The periodic cell has 192 sites and one guest for every 0.88 nm² of the interface, 10.1 Å from its images. Its size is fixed, and its second interface, whose atoms are held, is 16.2 Å away across the NiSi2. The learned potential PET-MAD proposed forms at the interface from 88 starts. r²SCAN relaxed 7 of those forms, mostly the likeliest to be lowest. The perfect crystal, in a cell of 96 sites, was searched likewise. Throughout, the perfect crystal included, the guest replaces one Si atom. It may prefer another sort of site, which isn't compared here. A guest beside a vacancy wasn't tried, and a large one may lie lower there. Nor was it tried on the sites of the TiN or inside that, where it may lie lower. Relaxations ran to 0.015 eV/Å, looser than the program's default, on 4 k-points with a Gaussian smearing of 0.25 eV. Each energy is a single point on 27 k-points, at a smearing of 0.15 eV, with a search for lower electronic states, extrapolated to no smearing. In those the program solves a few k-points and interpolates to the rest, which isn't its default, and the search's trials take a coarser mesh. The other cells' meshes are about as dense. The other methods are such single points on r²SCAN's lowest structures, scaled to their own volume of NiSi2: PBEsol (480 eV, lengths × 1.0007) and RPBE (480 eV, lengths × 1.0174). Neighbours are an element's atoms up to 1.25 times as far as its nearest. A segregation energy is a form's energy less that of the guest's lowest form in the perfect crystal, so a negative one means that the interface binds it. Whether the guest would dissolve or precipitate isn't tested.", "known_errors": "In our tests on 6 cases at interfaces, twice the area moved the lowest segregation energy by 0.04 eV on average (8% of the mean size, and at most 0.11 eV), and the change in the work of separation by 0.07 eV on average (8% of the mean size, and at most 0.18 eV). Harder searches on other potentials found a form over 0.05 eV lower, in the bulk or at the interface, in none of 20 random cases, and on the faces in 4 of 20. None of those tests had a compound wire or SiO2. ", "lab_check": "Too few measurements could be compared to pass or fail our segregation energies at interfaces. Against the only one, a loosely measured enthalpy at Al's interface with Al₂O₃, r²SCAN bound the guest too weakly, by 57% of the measured size.", "clean_interface": {"method": "r²SCAN", "surface_cells_of_wire_and_partner": [7, 12], "angle_between_their_shortest_lattice_vectors_deg": 10.9, "wire_strain_percent": 0, "partner_principal_strains_percent": [-2.8, -2.8], "wire_thickness_A": 16.2, "partner_thickness_A": 8.8, "wire_atoms_in_a_full_layer": 21, "wire_atoms_added_at_the_interface": 3, "wires_outer_layers": [{"atoms": 24, "spacing_from_the_partners_first_layer_A": 2.59}], "pairs_across_the_interface": {"Ni-N": {"shortest_A": 3.07}, "Ni-Ti": {"shortest_A": 3.98}, "Si-N": {"shortest_A": 1.75, "within_2.18_A": {"pairs_per_nm2": 18.2, "mean_A": 1.8}}, "Si-Ti": {"shortest_A": 2.71, "within_3.25_A": {"pairs_per_nm2": 17.1, "mean_A": 2.85}}}, "a_layer_of_the_wire": "It has 3 planes, over which its values are means. The outermost plane is 1.34 Å from the partner's first layer.", "work_of_separation_J_m2": 2.69, "parted_face": "The faces keep the interface's own arrangement or number of atoms, so they aren't both perfect.", "work_of_adhesion_against_a_perfect_face_J_m2": 2.26, "work_of_parting_one_layer_within_the_wire_J_m2": 2.46, "doubts": ["Some of these results are doubtful; see the notes after them."], "found_by": "learned potentials' searches over translations and the number of the wire's formula units, with the lowest forms relaxed in r²SCAN. The orientation and termination were chosen, and the interface was kept sharp.", "antisites": "The clean interface already has Si on a site of the crystal's Ni (1.7 Å from the plane) and Ni on a site of the crystal's Si (4.1 Å from the plane). Sites here are named by their atoms in the clean cell. So a guest or vacancy in such an atom's place is really on the other sublattice, and its binding includes that antisite's removal, while the other element in its place restores the crystal's order.", "notes_on_the_results": {"doubts": ["At this strain the bare N-terminated face is metastable. "]}}, "in_the_perfect_crystal": [{"form": "in place of Si", "r²SCAN": {"site_without_the_guest": {"neighbours": "4 Ni at a mean 2.33 Å and 6 Si at a mean 2.69 Å", "Voronoi_volume_A3": 14.0}, "guest_to_neighbours_A": {"Ni": [2.39, 2.39, 2.39, 2.39], "Si": [2.68, 2.68, 2.68, 2.68, 2.68, 2.68]}, "guest_Voronoi_volume_A3": 14.3, "largest_move_of_the_host_A": 0.06, "guest_Bader_charge_e": 2.2, "guest_Hirshfeld_moment_muB": 0.0}, "PBEsol": {"guest_Hirshfeld_moment_muB": 0.0}, "RPBE": {"guest_Hirshfeld_moment_muB": 0.0}}], "at_the_interface": [{"form": "in place of Si, 0.2 Å from the plane", "such_places_per_nm2": 1.14, "r²SCAN": {"site_without_the_guest": {"neighbours": "3 N at a mean 1.83 Å and 1 Ni at a mean 2.27 Å", "Voronoi_volume_A3": 11.9}, "guest_to_neighbours_A": {"N": [1.92, 1.95, 2.02], "Ni": [2.38]}, "guest_Voronoi_volume_A3": 13.2, "largest_move_of_the_host_A": 0.23, "guest_Bader_charge_e": 2.19, "guest_Hirshfeld_moment_muB": 0.0, "segregation_energy_eV": 0.07}, "PBEsol": {"guest_Hirshfeld_moment_muB": 0.0}, "RPBE": {"guest_Hirshfeld_moment_muB": 0.0}}, {"form": "in place of Si, on the plane", "such_places_per_nm2": 1.14, "r²SCAN": {"site_without_the_guest": {"neighbours": "3 N at a mean 1.79 Å and 1 Ni at a mean 2.12 Å", "Voronoi_volume_A3": 10.4}, "guest_to_neighbours_A": {"N": [1.91, 1.91, 1.92], "Ni": [2.21]}, "guest_Voronoi_volume_A3": 11.7, "largest_move_of_the_host_A": 0.2, "guest_Bader_charge_e": 2.38, "guest_Hirshfeld_moment_muB": 0.0, "segregation_energy_eV": 0.25}}, {"form": "in place of Si, 0.2 Å from the plane", "such_places_per_nm2": 1.14, "r²SCAN": {"site_without_the_guest": {"neighbours": "3 N at a mean 1.81 Å and 1 Ni at a mean 2.19 Å", "Voronoi_volume_A3": 10.2}, "guest_to_neighbours_A": {"N": [1.87, 1.94, 1.94], "Ni": [2.26]}, "guest_Voronoi_volume_A3": 11.4, "largest_move_of_the_host_A": 0.13, "guest_Bader_charge_e": 2.35, "guest_Hirshfeld_moment_muB": 0.0, "segregation_energy_eV": 0.26}}, {"form": "in place of Si, 1.3 Å from the plane", "such_places_per_nm2": 1.14, "r²SCAN": {"site_without_the_guest": {"neighbours": "1 N at a mean 1.80 Å and 3 Ni at a mean 2.42 Å", "Voronoi_volume_A3": 14.6}, "guest_to_neighbours_A": {"N": [1.89], "Ni": [2.48, 2.54, 2.57]}, "guest_Voronoi_volume_A3": 15.5, "largest_move_of_the_host_A": 0.14, "guest_Bader_charge_e": 2.13, "guest_Hirshfeld_moment_muB": 0.0, "segregation_energy_eV": 0.28}}, {"form": "in place of Si, on the plane (the tightest site)", "such_places_per_nm2": 1.14, "r²SCAN": {"site_without_the_guest": {"neighbours": "3 N at a mean 1.80 Å, 1 Ni at a mean 2.29 Å and 3 Si at a mean 2.73 Å", "Voronoi_volume_A3": 9.8}, "guest_to_neighbours_A": {"N": [1.89, 1.89, 1.93], "Ni": [2.34], "Si": [2.41, 2.87, 2.94]}, "guest_Voronoi_volume_A3": 10.9, "largest_move_of_the_host_A": 0.13, "guest_Bader_charge_e": 2.37, "guest_Hirshfeld_moment_muB": 0.0, "segregation_energy_eV": 0.33}}, {"form": "in place of Si, 1.2 Å from the plane", "such_places_per_nm2": 1.14, "r²SCAN": {"site_without_the_guest": {"neighbours": "1 N at a mean 1.80 Å and 3 Ni at a mean 2.41 Å", "Voronoi_volume_A3": 14.2}, "guest_to_neighbours_A": {"N": [1.9], "Ni": [2.44, 2.45, 2.6]}, "guest_Voronoi_volume_A3": 15.0, "largest_move_of_the_host_A": 0.11, "guest_Bader_charge_e": 2.11, "guest_Hirshfeld_moment_muB": 0.0, "segregation_energy_eV": 0.41}}, {"form": "in place of Si, 3.0 Å from the plane (the roomiest site)", "such_places_per_nm2": 1.14, "r²SCAN": {"site_without_the_guest": {"neighbours": "4 Ni at a mean 2.36 Å and 5 Si at a mean 2.73 Å", "Voronoi_volume_A3": 15.3}, "guest_to_neighbours_A": {"Ni": [2.39, 2.4, 2.47, 2.52], "Si": [2.59, 2.61, 2.78, 2.82, 2.86]}, "guest_Voronoi_volume_A3": 16.1, "largest_move_of_the_host_A": 0.12, "guest_Bader_charge_e": 2.02, "guest_Hirshfeld_moment_muB": 0.0, "segregation_energy_eV": 0.48}}], "lowest_form": {"segregation_energy_eV": {"r²SCAN": 0.07, "PBEsol": 0.05, "RPBE": -0.02}, "agreement": "In r²SCAN the guest prefers the bulk. In PBEsol and RPBE the value is within 0.05 eV of zero. They span 0.09 eV, or 129% of the largest."}, "cohesion": {"method": "The cell is parted between its two materials by 13 Å of vacuum, with a dipole correction, and relaxed. The change in the work of separation is the guest's energy on the faces less that in its lowest form at the interface (Rice and Wang's measure), so a positive one strengthens it and a negative one embrittles it. This is ideal brittle parting, with no plasticity, and it matters only as far as the guest gathers there. r²SCAN relaxed 16 of the potential's forms on the faces. The two materials stay joined at the cell's second interface.", "lab_check": "This sort missed its lab check, of the sign of a guest's effect on adhesion. With the guest in the lowest form that counted on either face, r²SCAN (in some cases r²SCAN+rVV10) had the right sign in 12 of 13 cases where it lowers a measured adhesion, and in 6 of 11 where it raises one (3 of 11 before we found values on oxides' faces unsound, and stopped counting them). With the guest kept on the wire's face those were 9 of 13 and 9 of 11. Most of the measurements are loose, and a bare face can be far more reactive than a real one.", "doubts": ["Some of these results are doubtful; see the notes after them."], "with_the_guest_on_the_face_of_the_wire": {"form": "0.6 Å beneath the outermost plane of the face of NiSi2, though open to the vacuum, with one Si site left empty 1.8 Å away", "r²SCAN": {"site_without_the_guest": {"neighbours": "2 Ni at a mean 2.32 Å and 1 Si at a mean 2.56 Å"}, "guest_off_that_site_A": 1.77, "guest_to_neighbours_A": {"Si": [2.48, 2.52, 2.53, 2.65], "Ni": [2.55, 2.67, 2.78, 2.84]}, "largest_move_of_the_host_A": 0.69, "guest_Bader_charge_e": 1.61, "guest_Hirshfeld_moment_muB": 0.0, "change_in_work_function_eV": -0.28, "segregation_energy_eV": 0.14}, "PBEsol": {"guest_Hirshfeld_moment_muB": 0.0}, "RPBE": {"guest_Hirshfeld_moment_muB": 0.0}, "change_in_work_of_separation_eV_per_guest": {"r²SCAN": 0.07, "PBEsol": -0.05, "RPBE": 0.07}}, "with_the_guest_on_the_face_of_the_other_material": {"form": "0.9 Å beyond the outermost plane of the face of TiN, with one Si site left empty on the other face", "r²SCAN": {"site_without_the_guest": {"neighbours": "3 Ni at a mean 2.36 Å and 4 Si at a mean 2.64 Å"}, "guest_to_neighbours_A": {"N": [1.82, 1.82, 1.82]}, "largest_move_of_the_host_A": 0.91, "guest_Bader_charge_e": 2.25, "guest_Hirshfeld_moment_muB": 0.2, "change_in_work_function_eV": -1.81}, "PBEsol": {"guest_Hirshfeld_moment_muB": 0.05}, "RPBE": {"guest_Hirshfeld_moment_muB": 0.19}}, "notes_on_the_results": {"doubts": ["In r²SCAN, on the faces, the final single point has forces of up to 0.37 eV/Å, so the form may lie somewhat lower.", "The clean NiSi2 parts more easily within itself, so this isn't where the joint would break, and its own atoms may also gain by staying on the other face.", "So its faces are metastable, and the value of a guest that disturbs them is unsure by up to about 1.0 eV."]}}, "structure": {"about": "The lowest form at the interface, relaxed in r²SCAN, in Å, from the guest outwards. The interface is normal to z.", "cell": [[9.52, 3.298, 0.0], [-7.616, 6.596, 0.0], [-0.016, -0.353, 24.929]], "atoms": "Al 0.00 0.00 0.00; N -1.17 1.00 1.15; N 1.53 0.64 1.03; N -0.39 -1.65 1.10; Ni 0.47 -1.30 -1.94; Ti 1.33 -1.18 2.23; Ti -1.58 -0.54 2.35; Ti 0.31 1.64 2.38; Si -1.85 -2.25 0.27; Si 2.03 2.18 0.24; Ni -1.68 1.83 -1.81; Si -1.50 -0.27 -2.67; Si 2.31 -2.34 -0.85; Si 2.35 -0.28 -2.54; Ni -1.79 -2.35 -1.85; N -3.05 -1.28 1.17; N 2.50 -2.28 0.93; N 0.05 -0.06 3.53; N 0.80 3.30 1.04; Ni 2.39 1.91 -1.91; Si 0.29 2.85 -2.54; Ti -2.48 2.14 2.08; Si -3.71 1.14 -0.72; Ti 3.19 0.98 2.33; Si -3.68 -1.24 -1.34; Ti -0.55 -3.30 2.45; Si 4.22 0.43 -0.66; Si 0.21 -3.46 -2.59; Si -1.74 3.93 -0.80; Si 0.42 -1.33 -4.19; N -4.05 1.50 0.98; N -2.08 3.83 0.97; N 3.41 2.65 1.20; N -2.05 -3.85 1.09; N -2.85 0.52 3.47; N 4.42 0.00 1.06; N -0.95 2.72 3.51; N 2.88 -0.65 3.50; N 1.92 2.13 3.59; N 1.05 -2.81 3.50; N -1.90 -2.26 3.56; Si -1.54 1.89 -4.10; Ni 4.23 -1.42 -1.92; Ti -4.44 -0.12 2.15; Ti 4.14 -1.75 2.11; Ti -0.66 4.35 2.32; Ti -1.24 1.08 4.74; Ti -0.27 -1.70 4.76; Ti 1.62 0.50 4.78; Si 2.29 1.89 -4.19; Ni -3.38 -1.40 -3.73; Ni -1.45 -0.22 -5.02; Si -3.46 3.02 -2.54; Ni 2.34 -0.28 -5.01; Ni 0.37 2.96 -4.97; Si 0.42 0.80 -5.74; Ti -3.16 -1.17 4.75; Ti 2.56 -2.28 4.74; Ti 0.67 3.27 4.82; Si -5.28 -0.21 -2.79; N -3.77 3.23 3.40; Si 4.19 -1.40 -4.17; Ni 0.33 -3.55 -4.97; N 4.77 1.58 3.52; Ni -5.42 2.06 -1.99; N -1.57 -0.60 5.92; N 0.36 1.59 5.99; N -0.94 -4.99 3.59; N 1.33 -1.21 6.01; Si -1.62 -2.42 -5.62; Ti -5.38 2.66 2.06; Ti 5.97 0.45 2.30; Ti -4.10 1.60 4.68; Ti 4.44 -0.08 4.78; Ti -2.19 -3.92 4.80; Si 2.29 -2.49 -5.70; Si 6.06 -0.32 -2.68; Si -3.41 0.75 -5.66; N -5.63 1.04 3.50; Ni -3.42 2.98 -4.95; N 5.71 -1.17 3.51; N -2.49 2.19 5.99; N -0.62 -3.36 5.99; N 3.19 1.02 6.04; Si -5.37 1.95 -4.23; Si 4.27 0.85 -5.65; Ti 0.01 -0.18 7.15; Si -1.53 4.06 -5.71; Ni -5.38 -0.24 -5.05; Si -7.18 0.82 -1.56; N -4.42 -0.03 5.97; Si -1.52 -0.28 -7.28; N -7.08 2.12 1.19; N -3.53 -2.80 6.01; N 2.29 -3.91 6.02; N 4.15 -1.71 6.07; Ti -7.22 0.52 2.45; Si 2.32 -0.28 -7.28; Ti -2.73 0.54 7.14; Ti -6.01 -0.63 4.78; Ti -1.97 -2.18 7.16; Ti 5.44 -2.79 4.76; Ti -0.83 2.69 7.30; Ti 1.93 2.08 7.29; Si 0.38 2.99 -7.26; Ni 6.09 -0.38 -5.02; Ti 2.82 -0.63 7.35; Ti 0.93 -2.89 7.29; Si 0.35 -3.56 -7.25; Ni 0.40 0.80 -8.09; Ni 7.89 -1.55 -1.89; N -1.12 1.00 8.32; N -0.38 -1.80 8.33; Si -3.41 2.99 -7.25; Ni -1.53 -2.46 -8.07; N 1.47 0.42 8.49; Si -8.50 1.62 0.27; Ti -6.91 2.14 4.78; Ni 2.30 -2.50 -8.04; Ni -3.41 0.82 -8.08; Ti -3.73 3.20 7.32; Ti -4.78 -1.62 7.29; Ti -0.98 -4.97 7.28; Si 0.40 -1.40 -8.82; N -3.17 -1.02 8.32; Si -5.31 -0.29 -7.29; N 2.53 -2.35 8.39; Si 7.97 -1.44 -4.17; Ni 4.20 0.82 -8.07; Si -1.50 1.92 -8.83; Ni -1.52 4.11 -8.06; N 0.78 3.26 8.55; Ti -5.63 1.07 7.27; Si -7.28 0.83 -5.69; Si 2.30 1.94 -8.81; Ti 5.75 -1.08 7.35; N -7.26 0.50 6.04; N -3.97 1.50 8.46; N 4.42 0.02 8.39; Si 6.10 -0.28 -7.28; N 6.99 -2.24 6.05; N -2.18 -3.75 8.49; Si -3.43 -1.37 -8.83; Si 0.09 0.65 9.63; Si 4.20 -1.38 -8.82; Si -1.27 -2.67 9.64; Si -3.47 0.20 9.63; N 5.51 -2.80 8.39; Si 0.39 0.81 -10.41; Si -5.35 1.90 -8.79; N -6.07 -0.52 8.54; Si 2.33 -2.68 10.07; Si -1.53 -2.46 -10.40; Ni -7.25 0.82 -8.00; Si -1.70 3.76 10.07; Si 2.29 -2.50 -10.38; Si 4.26 0.37 10.07; Ni -1.54 -0.61 10.83; Ni 0.35 2.76 10.61; Si -3.41 0.83 -10.40; Ni 2.28 -0.53 10.85; N -6.99 2.03 8.54; Si 4.18 0.84 -10.40; Ni 0.40 -1.42 -11.15; Si -1.50 4.13 -10.39; Ni 0.43 -3.95 10.61; Ni -1.48 1.95 -11.16; Si 0.39 -1.68 11.37; Ni 2.27 1.97 -11.11; Si -1.58 1.58 11.38; Ni -3.53 2.66 10.87; Ni -3.46 -1.36 -11.16; Si 2.20 1.64 11.45; Si -7.26 0.49 9.43; Ni -5.41 -0.66 10.61; Si 8.01 -1.37 -8.80; Si -1.51 -0.28 -11.89; Si -3.42 -1.75 11.36; Ni 4.19 -1.37 -11.16; Si 2.26 -0.23 -11.87; Si 4.17 -1.71 11.43; Si 0.39 3.07 -12.01; Ni -5.35 1.88 -11.10; Ni 6.15 -0.68 10.85; Si 0.41 -3.60 -12.01; Si -7.24 0.83 -10.33; Si -3.45 2.98 -11.86; Si -5.36 1.50 11.45; Si -5.36 -0.28 -12.01; Si 6.15 -0.26 -11.87; Ni 8.04 -1.37 -11.11; Si 8.06 -1.69 11.46"}, "run_times": ["relaxations with the learned potential PET-MAD, which propose the guest's sites, 3 runs (96 to 192 atoms): 80 to 875 s each on 16 vCPUs (AMD EPYC).", "r²SCAN relaxation, 11 runs (96 to 192 atoms): 94 to 732 s each on 8 vCPUs (AMD EPYC, AMD EPYC 9755, Intel Xeon).", "r²SCAN single point, with a search for lower electronic states, in the DFT code, 2 runs (96 atoms): 442 to 722 s each on 8 vCPUs (AMD EPYC, AMD EPYC 9755).", "PBEsol stresses of the perfect crystal, for its lattice, in the DFT code (3 atoms): 6 s on 16 vCPUs (AMD EPYC).", "PBEsol single point, with a search for lower electronic states, in the DFT code, 2 runs (96 atoms): 231 to 520 s each on 8 vCPUs (AMD EPYC, Intel Xeon).", "RPBE stresses of the perfect crystal, for its lattice, in the DFT code (3 atoms): 6 s on 16 vCPUs (AMD EPYC).", "RPBE single point, with a search for lower electronic states, in the DFT code, 2 runs (96 atoms): 277 to 349 s each on 8 vCPUs (AMD EPYC, Intel Xeon).", "r²SCAN single point, with a search for lower electronic states, in the DFT code, 5 runs (192 atoms): 48 to 203 s each on one H100.", "r²SCAN single point, with a search for lower electronic states, in the DFT code, 7 runs (192 atoms): 927 to 1,344 s each on 16 vCPUs (AMD EPYC, AMD EPYC 9755, Intel Xeon, Intel Xeon 6975P-C).", "PBEsol single point, with a search for lower electronic states, in the DFT code (192 atoms): 493 s on 16 vCPUs (Intel Xeon).", "PBEsol single point, with a search for lower electronic states, in the DFT code, 5 runs (192 atoms): 30 to 66 s each on one H100.", "RPBE single point, with a search for lower electronic states, in the DFT code (192 atoms): 777 s on 16 vCPUs (AMD EPYC 9755).", "RPBE single point, with a search for lower electronic states, in the DFT code, 5 runs (192 atoms): 27 to 61 s each on one H100.", "r²SCAN relaxation, 29 runs (192 atoms): 16 to 36 s each on one H100.", "r²SCAN relaxation, 4 runs (192 atoms): 293 to 1,022 s each on 16 vCPUs (AMD EPYC, Intel Xeon, Intel Xeon 6975P-C)."]}